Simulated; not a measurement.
{"film": "amorphous In–Ga–Zn oxide (In:Ga:Zn = 10:1:1)", "defect": "one added H", "method": "Plane-wave PAW DFT in VASP 6.6.1, with the potentials In_d, Ga_d_GW, Zn, O and H, at 450 eV, in a periodic amorphous cell of about 72 metal atoms, made self-consistent at the one k-point (¼, ¼, ¼). Each run begins with a rough one in PBEsol, which in a charged cell gives a BRMIX warning, as it starts from neutral atoms. Every run is a single point at a structure that r²SCAN relaxed in our DFT code, in a cell that a learned potential had quenched. A defect's structure is a minimum from a search about one site. It needn't be the lowest there, nor its charge the stable one. The cell has one defect for about 100 O, and a uniform background cancels any charge. Its O are matched to the perfect film's by the least movement, which also names any vacant site, and a distance from the defect is from the nearest of that site and its H. r²SCAN and LAK are meta-GGAs, and HSE06 is a screened hybrid. A shift is a core electron's binding energy, as XPS sees it, less its element's mean in the perfect cell. An initial-state shift has no hole, and is that of the depth of r²SCAN's 1s level, for the metals too. A shift with the hole comes from the cost in total energy of taking an electron from one atom's O 1s, In 3d, Ga 2p or Zn 2p shell and out of the cell, while the valence electrons relax, without spin, and the atoms and the other core electrons are held. That cost less the 1s level's depth is set against its mean over eight O, or two atoms of that metal, drawn at random from the perfect cell, and the difference is added to the initial-state shift. A defect's cell is aligned with the perfect one on the levels of the half of the atoms that lie furthest from the defect. The atoms described are any hydroxyl's O, the nearest metal to any H on metal and, where electrons are trapped, the nearby metal or pair of metals whose spheres gain most s electrons in r²SCAN. Beside an H, those must also match the metals that hold the electrons in our DFT code. If that leaves no O or no metal, the most changed one is added, which is that within 4 Å whose 1s level the defect moves most, up or down. In, Ga and Zn count as bonded to O within 2.65, 2.35 and 2.5 Å, and to H within 2.45, 2.2 and 2.25, and H to O within 1.3.", "film's_making": "The film is modelled by 7 cubic, periodic and stoichiometric cells of 177 atoms, with no surface and no hydrogen of their own. A learned potential cooled each from a melt, at 30 K/ps from 1,900 to 700 K, at no pressure. Most compositions were cooled more slowly, but those like this one then tend to crystallise. 1 more of this film's cells was dropped for beginning to crystallise. r²SCAN relaxed the cells to zero pressure, though a cube keeps a shear stress of about 1 GPa, and aged them: it put a vacancy (neutral, and +2) or a proton at each O, or a hydride beside each metal atom, relaxed, undid that and relaxed again, and kept any form that was over 0.04 eV lower with no O–O or metal–metal bond. A wider search can still find lower ones. A sputtered or ALD film isn't made so, and its structure may differ.", "known_errors": "An initial-state shift can have the wrong sign beside a defect: in our first 450 or so defects, r²SCAN's hole added 0.4 to 1.0 eV at a hydroxyl, and took 0.3 to 1.0 eV from a metal with trapped electrons, 0.2 ± 0.1 from a hydride's metal and 0.1 ± 0.2 from an O beside a vacancy. Beside a charged defect that was alone, with no free carriers, the shifts would be roughly 0.2 eV higher for each positive charge and lower for each negative one, which can be 100% of them, and that isn't added. The few drawn atoms leave the zero of the shifts with a hole unsure by about 0.04 eV, or 8% of a shift of 0.5 eV. In five defects' cells, a cutoff of 600 eV or four k-points moved r²SCAN's shifts by at most 0.01 eV, or 2% of their mean size. Between gases, such shifts were within about 5% of those of PySCF with all electrons, though each metal had only two or three gases. No larger cell was tried, and no second code has repeated a film.", "lab_check": "Against hydroxyls' measured O 1s shifts in eight crystalline hydroxides and oxyhydroxides, r²SCAN's were 14% (0.16 eV) off on average, mostly too small, which passes our bar of 25%. LAK's and HSE06's were 12% off. In amorphous InGaZnO₄, ZnGa₂O₄ and ZnAl₂O₄, seven separations of O 1s from a metal's line, less the same in that metal's own oxide, were 92% (0.23 eV) off in r²SCAN, which misses that bar, though the sources themselves scatter by 0.1 to 0.3 eV. The shifts of metal–metal bonds in GaSe and InSe had the right sign and were 33% too small, but are too few for a test. No shift at a vacancy or a hydride was checked.", "series": "XPS shifts: added H atoms in amorphous In–Ga–Zn oxide (In:Ga:Zn = 10:1:1)", "cell": {"name": "cell 6, site 122", "atoms_with_no_defect": "In60 Ga6 Zn6 O105", "side_Å": 13.31, "film's_density_g/cm³": 6.57}, "charge": "+1", "hydrogen_is": "a hydroxyl", "atoms_within_4_Å_of_the_defect_or_described_below,_by_their_numbers_in_this_cell,_xyz_in_Å": "H 177: 0.00 0.00 0.00; O 106: -0.69 -0.68 -0.07; Zn 69: 0.28 -2.47 0.14; O 81: 0.77 2.48 -0.04; In 15: -1.89 -0.49 1.86; O 122: 1.89 -1.72 -0.84; O 92: 2.27 -0.05 1.54; In 5: -1.76 -0.64 -2.05; O 171: -0.35 0.64 2.69; In 3: 1.21 1.55 -2.05; O 123: -0.19 0.40 -2.95; O 102: -2.84 0.85 -1.14; O 100: -0.81 -2.53 1.95; Ga 61: 2.88 -1.56 0.76; In 36: -0.09 2.69 2.01; O 121: 3.08 1.32 -1.12; In 30: 2.90 1.86 0.90; O 157: -0.60 -2.23 -2.98; O 89: -3.35 -1.62 1.03; Ga 65: 0.90 -1.14 -3.60; In 48: 1.70 0.33 3.50; O 78: 2.05 -3.12 1.42", "atoms": [{"line": "O 1s of atom 106", "is": "a hydroxyl's O", "neighbours_(and_how_many_O_each_metal_has)": "Zn at 2.05 Å (5 O), In at 2.26 Å (6 O), In at 2.27 Å (6 O); H at 0.968 Å", "from_the_defect_Å": 0.97, "in_the_perfect_film": "Zn at 1.91 Å (4 O), In at 2.11 Å (6 O), In at 2.14 Å (6 O)", "moved_from_there_Å": 0.2, "initial-state_shift_in_r²SCAN_eV": 0.91, "of_which_the_change_from_the_perfect_film_eV": 1.67, "shift_with_the_hole_eV": {"r²SCAN": 1.81, "LAK": 1.95, "HSE06": 1.79}}, {"line": "In 3d of atom 5", "is": "the most changed metal within 4 Å", "neighbours": "O at 2.05, 2.09, 2.14, 2.18, 2.23 and 2.26 Å; nearest metal In at 3.06 Å", "from_the_defect_Å": 2.78, "in_the_perfect_film": "O at 2.07, 2.11, 2.11, 2.18, 2.20 and 2.26 Å; nearest metal In at 3.03 Å", "moved_from_there_Å": 0.06, "initial-state_shift_in_r²SCAN_eV": -0.51, "of_which_the_change_from_the_perfect_film_eV": 0.36, "shift_with_the_hole_eV": {"r²SCAN": -0.34, "LAK": -0.37, "HSE06": -0.37}}], "other_atoms_within_4_Å": {"columns": "the atom (and its neighbours), its distance from the defect in Å, its initial-state shift in r²SCAN, and the change in that from the perfect film, in eV", "rows": ["Zn 69 (5 O, was 4 O) 2.49 0.34 0.28", "O 81 (In4) 2.60 0.19 0.06", "In 15 (6 O) 2.69 -0.10 0.15", "O 122 (Ga2Zn) 2.69 0.20 -0.09", "O 92 (In2Ga) 2.75 0.06 0.08", "O 171 (In4) 2.78 0.19 0.10", "In 3 (5 O) 2.84 -0.01 -0.06", "O 123 (In3Ga) 2.98 0.26 0.14", "O 102 (In3) 3.18 -0.46 0.13", "O 100 (In3Zn) 3.30 0.06 -0.04", "Ga 61 (4 O) 3.36 -0.14 0.14", "In 36 (5 O) 3.36 0.27 0.07", "O 121 (In4) 3.54 -0.33 -0.09", "In 30 (6 O) 3.56 -0.22 -0.10", "O 157 (In3Ga) 3.77 0.11 0.06", "O 89 (In3Zn) 3.86 -0.44 0.03", "Ga 65 (5 O) 3.88 0.12 -0.03", "In 48 (6 O) 3.91 0.01 0.08", "O 78 (In2GaZn, was In3Ga) 4.00 0.32 0.10"]}, "initial-state_shifts_in_r²SCAN_of_the_cell's_104_O_other_than_a_hydroxyl's": {"mean_change_from_the_perfect_film_of_the_11_within_4_Å_eV": 0.04, "greatest_eV": {"here": 0.93, "at_the_same_sites_in_the_perfect_film": 0.9}, "number_over_+0.8_eV": {"here": 1, "at_the_same_sites_in_the_perfect_film": 1}}, "rough_addition_to_the_shifts_beside_the_defect_if_it_were_alone,_with_no_background_or_free_carriers,_as_a_point_charge_in_the_film's_calculated_static_permittivity_eV": 0.17, "mean_seconds_for_one_hole_on_16_vCPUs,_with_the_last_two_starting_from_r²SCAN's_orbitals": {"the start in PBEsol": 199, "r²SCAN": 271, "LAK": 471, "HSE06": 2016}, "run_times": ["r²SCAN ground state, with core levels and field gradients, in VASP, 2 runs (177 to 178 atoms): 793 to 1,116 s each on 16 vCPUs (AMD EPYC, Intel Xeon).", "single points with a core hole in r²SCAN, then LAK, then HSE06, in VASP, 2 runs (178 atoms): 2,829 to 3,087 s each on 16 vCPUs (AMD EPYC, Intel Xeon).", "LAK ground state, with core levels and field gradients, in VASP (178 atoms): 705 s on 16 vCPUs (AMD EPYC).", "HSE06 ground state, with core levels and field gradients, in VASP (178 atoms): 3,227 s on 16 vCPUs (AMD EPYC)."]}